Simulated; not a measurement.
{"formula": "Nb5Rh4Pd", "space_group": "P4/mmm", "property": "optical response and colour of a metal", "method": {"name": "r²SCAN", "program": "dft", "known_error": "In our tests on 21 metals, its reflectance near 633 nm missed the measured one by 4 percentage points in the median, but by 19 to 28 in copper, TiN and AuAl₂, and in an earlier test by 38 in VN."}, "notes": ["The spectrum is that of independent particles, without local fields or spin–orbit coupling. The free electrons' damping isn't calculated, but taken as 0.1 eV. The transitions between bands are smeared by 0.1 eV, and their lifetimes, which would smooth peaks and dips, are left out.", "A reflectance is a flat surface's at normal incidence, and the colour is that of its mirror reflection in daylight. They and ε are means over polarisations. The film is free-standing and has that mean ε, and the sunlight is AM1.5G. The sphere is far smaller than the wavelength, and a value for a range is a mean over photon energy.", "The lowest plasmon is taken as the first energy at which ε₁ rises through zero with an ε₂ under 2, or under 5 if that zero is sharp. The strongest peak of energy loss can lie far higher. Over 8 eV ε₁ often grazes zero, so the plasmon can be many eV wide, and another zero could have counted. Its energy hasn't been tested against measurement."], "values": {"unscreened_plasma_energy_of_free_electrons_eV": 6.43, "least_unscreened_plasma_energy_over_polarisations_eV": 5.46, "polarisation_of_plasmon_and_onset": "across c", "lowest_plasmon_eV": 10.06, "interband_onset_eV": null, "reflectance_percent": {"450 nm": 59, "550 nm": 64, "633 nm": 62, "650 nm": 62}, "permittivity_at_633_nm": {"ε1": -3.3, "ε2": 33}, "interband_ε2": {"0.5 eV": 72, "0.75 eV": 39, "1 eV": 30, "1.25 eV": 27, "1.5 eV": 29, "2 eV": 32, "3 eV": 18, "5 eV": 14}, "plasmonic_quality_−ε1/ε2_at_633_nm": 0.1, "colour_CIELAB": {"L*": 84, "a*": -2, "b*": 3, "C*": 4}, "sunlight_absorbed_by_an_opaque_piece_percent": 33, "daylight_through_a_10_nm_film_percent": 14, "width_of_hyperbolic_range_eV": 0.0, "absorption_of_a_small_sphere_in_water_um2_per_um3": {"400 to 700 nm": 11, "700 to 1350 nm": 4.4}, "mean_interband_ε2_from_800_to_2500_nm": 35}, "structure": {"cell": {"a": 2.836, "c": 19.549}, "sites": [["Nb", "1a", 0, 0, 0], ["Nb", "2g", 0, 0, 0.1978], ["Nb", "2g", 0, 0, 0.3949], ["Rh", "2h", 0.5, 0.5, 0.0985], ["Rh", "2h", 0.5, 0.5, 0.2972], ["Pd", "1d", 0.5, 0.5, 0.5]], "relaxed_in": "r²SCAN", "starting_structure": "a calculated one from the Alexandria database"}, "ground_state": {"method": "r²SCAN", "program": "dft", "energy_above_hull_meV_per_atom": 13, "magnetic_order": "none"}, "notes_on_the_results": {"notes": ["The free electrons' plasma energy is 6.43 eV (6.9 across c and 5.5 along c). The plasmon is given for light polarised across c, where the crystal conducts best. With the transitions between bands, the lowest plasmon lies at 10.06 eV, where that polarisation's ε₁ rises through zero and ε₂, with the free electrons' part, is 1.7.", "For light polarised across c, the ε₂ of the transitions between bands is already over 1 at 0.3 eV, the lowest energy that is looked at, so no onset is given. A clear window, in which it stays under 1 just above the plasmon, is looked for only where the plasmon lies under 5 eV.", "At 633 nm, by axis, ε is −6.5 + 37i across c and 3.1 + 24i along c. Depending on the polarisation, it reflects 66% across c and 55% along c, a contrast of 12 points by the unrounded values.", "The absorption of a small sphere of it in water has no strong, clear peak between 0.5 and 5 eV, but rises to 38 μm² per μm³ by 5 eV. The sphere's plasmon needs ε₁ near −3.5 and a small ε₂.", "From 2.78 eV to 4.33 eV, ε₁ is negative for one polarisation and positive for another, and that is the widest of several such stretches. But to count as hyperbolic it has to be larger in size than ε₂ in both, and no such range is 0.05 eV wide. Within that stretch it comes nearest at 3.44 eV, where ε is −6.3 + 16i across c and 4.2 + 16i along c."]}, "run_times": {"this_property": ["r²SCAN single point with independent-particle optics (10 atoms, 484 k-points, 242-point k-mesh for the optics, 178 bands, k·p interpolation between the k-points): 2.6 min on 4 vCPUs (AMD EPYC)."]}}